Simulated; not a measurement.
{"formula": "BaTiO3", "space_group": "R3m", "property": "a dopant's or impurity's charge states, levels and formation energy", "of": {"defect": "interstitial Li"}, "series": ["Guests between the atoms in BaTiO3 (R3m)", "Li between the atoms in different crystals"], "results": {"r²SCAN": {"method": {"name": "r²SCAN supercell at one k-point, searched from several starting structures in PBEsol, corrected for its size, and set against HSE06's band edges", "program": "VASP 6.6.1 for the supercells and the alignment of the band edges, and our DFT code for the host's permittivities, gap in HSE06 and competing phases, with our own scripts for the search, the relaxations and the size correction", "known_error": "As it's run here, against 10 measured levels of interstitials (all in Si or Ge), this method was 0.08 eV off on average, or 7% of the gap (18% at worst), where guessing mid-gap is 27% off. Any that it didn't find in the gap (2) count as at its edge. That passed our mark. The tests of the method as it's run here weren't blind: the calculation, and our rules for which values count, were refined after results on those cases had been seen, though nothing was fitted to them. Formation energies were checked only for 8 interstitial 3d metals in Si, and were 0.43 eV (16%) from measured ones on average, and mostly too low.", "formation_energies": "They are VASP's, all lowered by 0.13 eV, which is our DFT code's difference from it on single points at a charge of +1, each with its own elements. That is because VASP's PAW files here are lighter."}, "values": {"host_band_gap_in_HSE06_eV": 3.96, "stable_charges": [1, 0], "further_charges_may_be_stable": true, "transition_levels": [{"charges": "+1/0", "above_valence_band_eV": null, "below_conduction_band_eV": null}], "formation_energy_with_fermi_level_at_valence_band_top_eV": {"+1": -2.14, "0": null}, "formation_energy_with_fermi_level_in_mid_gap_eV": -0.16, "growth_for_these_energies": {"favours_the_defect": "most", "chemical_potentials_from_elements_at_0_K_eV": {"Li": -0.41}, "in_equilibrium_with": ["solid LiTiO₂ from the Materials Project", "solid Ba₂TiO₄ from the Materials Project"]}, "unpaired_electrons": {"+1": 0, "0": 1}}, "bader_charges": {"method": "Bader's partition of r²SCAN's density in our DFT code, on VASP's structures and spins, in units of e. They are usually much smaller than formal charges.", "by_the_cell's_charge": {"+1": {"guest": 0.87, "nearest_neighbours": [{"element": "Ba", "count": 1, "mean_charge": 1.54, "in_the_perfect_crystal": 1.58}, {"element": "O", "count": 4, "mean_charge": -1.34, "in_the_perfect_crystal": -1.29}]}}}, "second_code": {"method": "Our DFT code repeated the stable states in r²SCAN as single points on VASP's structures and spins, with its own PAW files and its own energies of the elements. It then searched each for a lower electronic state, with the spin free and the atoms held. The structures, the band edges, any change in a larger supercell and any hydrogen-like estimate are taken from the first calculation, so those aren't checked. For a localised carrier only the closed shell at its structure was repeated, since its energy is taken from that.", "formation_energy_from_the_elements_in_mid_gap": {"VASP_eV": -0.44, "dft_eV": -0.57, "difference_as_percent": -29.3}, "search_by_charge": {"+1": "It found no state more than 0.05 eV lower."}}}, "HSE06": {"method": {"name": "HSE06 supercell at one k-point, with the atoms relaxed from where r²SCAN left them after a search in PBEsol, and corrected for its size", "program": "Our DFT code, after the semilocal runs in VASP 6.6.1, with our own scripts for the search, the relaxations and the size correction", "known_error": "As it's run here, against 9 measured levels of interstitials (all in Si or Ge), this method was 0.13 eV off on average, or 12% of the gap (28% at worst), where guessing mid-gap is 26% off. Any that it didn't find in the gap (2) count as at its edge. That missed our pass mark, since it lacked over a fifth of the levels. It gave no value for 1 more. The tests of the method as it's run here weren't blind: the calculation, and our rules for which values count, were refined after results on those cases had been seen, though nothing was fitted to them."}, "values": {"host_band_gap_eV": 4.16, "stable_charges": [1, 0], "further_charges_may_be_stable": true, "transition_levels": [{"charges": "+1/0", "above_valence_band_eV": 3.68, "below_conduction_band_eV": 0.48}]}}, "DD-RSH-CAM": {"method": {"name": "DD-RSH-CAM supercell at one k-point, with the atoms relaxed from where r²SCAN left them after a search in PBEsol, and corrected for its size", "program": "Our DFT code, after the semilocal runs in VASP 6.6.1, with our own scripts for the search, the relaxations and the size correction", "known_error": "As it's run here, against 9 measured levels of interstitials (all in Si or Ge), this method was 0.23 eV off on average, or 20% of the gap (54% at worst), and mostly too high, where guessing mid-gap is 26% off. Any that it didn't find in the gap (2) count as at its edge. That missed our pass mark, since it lacked over a fifth of the levels. It gave no value for 1 more. The tests of the method as it's run here weren't blind: the calculation, and our rules for which values count, were refined after results on those cases had been seen, though nothing was fitted to them."}, "values": {"host_band_gap_eV": 5.19, "stable_charges": [1, 0], "further_charges_may_be_stable": true, "transition_levels": [{"charges": "+1/0", "above_valence_band_eV": 4.01, "below_conduction_band_eV": 1.18}]}}}, "formation_energy_from_the_elements_in_mid_gap": {"about": "The guest comes from its element at 0 K, and any atom that it replaces returns to its own, so no compound limits their chemical potentials. The Fermi level is in the middle of HSE06's gap, and each method has its own lowest charge there. The elements have r²SCAN's structures and magnetic orders in each method, but for weak moments and moves worth under 0.05 eV, and any change that r²SCAN found in a larger supercell is added in each. Unless it's noted otherwise, the r²SCAN and rev-vdW-DF2 values are VASP's, shifted by our DFT code's difference from it on single points in r²SCAN. The HSE06 value comes from the same code and supercells as its levels, with no dispersion forces. The rev-vdW-DF2 value comes from single points in VASP on r²SCAN's structures and spins, at each charge within 0.5 eV of the lowest in r²SCAN. HSE06's and rev-vdW-DF2's formation energies haven't been checked against measurements.", "r²SCAN": {"program": "VASP, shifted towards our DFT code", "charge": 1, "energy_eV": -0.57}, "HSE06": {"program": "our DFT code", "charge": 1, "energy_eV": -0.53, "by_charge_with_fermi_level_at_valence_band_top_eV": {"+1": -2.61, "0": 1.07}}, "rev-vdW-DF2": {"program": "VASP, shifted towards our DFT code", "charge": 1, "energy_eV": -0.44}, "agreement": {"on_the_sign": "they agree", "spread_eV": 0.13, "spread_as_percent_of_the_mean_size": 25}}, "explaining_quantities": {"about": "These are for the first supercell, and the charges that came out stable, except those whose energy is only an estimate. Each functional relaxes from the last one's structure, and stops once it's predicted to gain under 8 meV more (16 in r²SCAN, after its first step), so distances may be a few hundredths of an Å off its own minimum, or still the last one's. One k-point can split bonds that should be equal, by as much as 6% for a soft centre in a narrow gap, and so a splitting of that size doesn't show a real distortion. A guest's move off its site may be false too. Orbitals are Kohn–Sham ones at the supercell's one k-point, which misses the band edges, and count from that functional's own valence-band top with no correction for the cell's charge, so they aren't transition levels. The nearest atoms needn't all be bonded.", "host_band_edges_on_r²SCAN's_structure_with_the_mean_potentials_aligned": {"r²SCAN": {"valence_band_top_eV": 0.0, "conduction_band_bottom_eV": 2.83}, "HSE06": {"valence_band_top_eV": -0.73, "conduction_band_bottom_eV": 3.23}}, "host_static_permittivity_in_r²SCAN_principal_values": [23.8, 46.5, 46.5], "r²SCAN": {"moments_and_shares": "within VASP's atomic spheres", "by_charge": {"+1": {"nearest_atoms_Å": {"O": [1.92, 1.92, 1.93, 1.94], "Ba": [2.33, 2.36]}, "largest_move_of_a_host_atom_Å": 0.34, "the_cell's_moment_μB": 0, "highest_filled_orbital": {"eV": -0.11, "percent_on_the_guest": 0}, "lowest_empty_orbital": {"eV": 2.79, "percent_on_the_guest": 0}}, "0": {"is_settled": false, "nearest_atoms_Å": {"O": [1.92, 1.92, 1.93, 1.94], "Ba": [2.36, 2.37]}, "largest_move_of_a_host_atom_Å": 0.37, "percent_of_the_trapped_carrier_on_the_guest": 0}}}, "HSE06": {"moments_and_shares": "Hirshfeld's and Voronoi's, in our DFT code", "by_charge": {"+1": {"nearest_atoms_Å": {"O": [1.92, 1.92, 1.92, 1.93], "Ba": [2.37, 2.39]}, "largest_move_of_a_host_atom_Å": 0.38, "the_cell's_moment_μB": 0, "highest_filled_orbital": {"eV": -0.13, "percent_on_the_guest": 0}, "lowest_empty_orbital": {"eV": 4.24, "percent_on_the_guest": 0}}, "0": {"nearest_atoms_Å": {"O": [1.92, 1.92, 1.93, 1.93], "Ba": [2.37, 2.39]}, "largest_move_of_a_host_atom_Å": 0.39, "the_cell's_moment_μB": 1, "moment_on_the_guest_μB": 0.0, "highest_filled_orbital": {"eV": 2.8, "percent_on_the_guest": 0}, "lowest_empty_orbital": {"eV": 4.27, "percent_on_the_guest": 0}}}}, "DD-RSH-CAM": {"moments_and_shares": "Hirshfeld's and Voronoi's, in our DFT code", "by_charge": {"+1": {"nearest_atoms_Å": {"O": [1.91, 1.91, 1.91, 1.92], "Ba": [2.38]}, "largest_move_of_a_host_atom_Å": 0.39, "the_cell's_moment_μB": 0, "highest_filled_orbital": {"eV": -0.13, "percent_on_the_guest": 0}, "lowest_empty_orbital": {"eV": 5.28, "percent_on_the_guest": 0}}, "0": {"nearest_atoms_Å": {"O": [1.92, 1.92, 1.92, 1.93], "Ba": [2.37, 2.39]}, "largest_move_of_a_host_atom_Å": 0.4, "the_cell's_moment_μB": 1, "moment_on_the_guest_μB": 0.0, "highest_filled_orbital": {"eV": 2.14, "percent_on_the_guest": 1}, "lowest_empty_orbital": {"eV": 5.31, "percent_on_the_guest": 0}}}}}, "structure": {"host": {"relaxed_in": "r²SCAN", "relaxed_by": "our DFT code", "cell": {"a": 5.68, "c": 6.994}, "sites": [["Ba", "3a", 0, 0, 0], ["Ti", "3a", 0, 0, 0.4865], ["O", "9b", 0.1634, 0.8366, 0.3496]], "starting_structure": "a measured one from the Crystallography Open Database"}, "defect_in_r²SCAN": {"supercell_vectors_Å": [[-5.68, 6.558, -4.663], [2.84, 8.198, 4.663], [5.68, 6.558, -4.663]], "the_16_nearest_atoms_from_the_guest_by_charge_Å": {"+1": [["O", 0.02, -1.55, 1.14], ["O", -1.34, 0.79, 1.13], ["O", 1.38, -0.77, -1.11], ["O", 0.01, 1.59, -1.11], ["Ba", 1.71, 0.94, 1.28], ["Ba", -1.63, -0.93, -1.43], ["Ti", -1.41, -0.83, 2.19], ["Ti", -1.41, 2.45, -0.15], ["Ti", 1.42, -2.47, -0.15], ["Ti", 1.41, 0.8, -2.47], ["O", -2.77, -1.61, 1.17], ["O", 0.03, -3.23, -1.15], ["O", -2.78, 1.65, -1.17], ["O", 0.08, 3.28, 1.19], ["O", 0.03, 0.01, -3.49], ["O", 0.08, 0.04, 3.52]], "0, not settled": [["O", 0.06, -1.57, 1.11], ["O", -1.34, 0.83, 1.11], ["O", 0.01, 1.58, -1.11], ["O", 1.38, -0.78, -1.11], ["Ba", 1.71, 0.94, 1.34], ["Ba", -1.67, -0.94, -1.4], ["Ti", -1.43, 2.39, -0.08], ["Ti", 1.36, -2.45, -0.08], ["Ti", -1.45, -0.85, 2.26], ["Ti", 1.38, 0.79, -2.44], ["O", 0.01, -3.24, -1.13], ["O", -2.79, -1.63, 1.19], ["O", -2.81, 1.65, -1.14], ["O", 0.01, 0.0, -3.47], ["O", 0.07, 3.28, 1.21], ["O", 2.9, 1.66, -1.09]]}}}, "notes": {"on all the methods": ["Charges from +1 to −1 were calculated, in a supercell of 60 atoms whose images lie 9.8 Å apart. There, at one mean-value k-point, away from Γ, VASP relaxed 37 defect structures with PBEsol, and then, with r²SCAN, the best at each charge that the defect held. A relaxation stops, often at its first step in the second functional, once it is predicted to gain under 4 meV more in the first or 8 meV in the second (16 after its first step), and that gain is counted. One that runs out of steps may have up to 50 meV left. The size correction (after Kumagai and Oba) uses a static permittivity of 24 to 47 by axis. Of the structures in PBEsol, 24 began from random places, at a charge of +1. An earlier best structure at each such charge was also relaxed further in PBEsol, towards a tolerance of 0.2 meV. Where PBEsol left other forms near the best there, the lowest few were relaxed in r²SCAN too. That stage found no clearly lower state that is counted.", "Only its likeliest places and some random ones were calculated, so a lower one may have been missed.", "A guest that takes a host atom's site, and leaves that atom between the others, can count as this defect too, but the search often misses such forms. The values aren't compared with those of the two as separate defects, which may cost less.", "Only the nearest neighbours are listed, so longer bonds may be left out.", "Every value leaves out spin–orbit coupling, which in r²SCAN hardly changes the host's gap.", "The host was relaxed with its symmetry kept. On a coarser k-mesh that both codes took, VASP's gap with the supercell's PAW files differs from our DFT code's in HSE06 by −0.079 eV (−2.0%), and in DD-RSH-CAM by −0.089 eV (−1.8%). The conduction-band bottom is set by our DFT code's gap, so depths below it from VASP's cells would change by as much against VASP's own.", "DD-RSH-CAM's share of exact exchange comes from the electronic permittivity in r²SCAN, and wasn't made self-consistent. Fitted to the screening in the random-phase approximation on r²SCAN's bands, its inverse range is 1.46 Å⁻¹.", "The search can still miss a lower structure. In 91 settled defects of a random sample, twelve further random starting structures at each charge that they held lowered the least energy at some Fermi level by over 0.1 eV in 11, in r²SCAN's first supercell. The median of those falls was 0.4 eV (17% of the gap), and the largest 1.9 eV. Counting unstable charges too, 27 of 424 states fell by over 0.1 eV. This record's search had one more round than was tested there, and how often that still misses a structure wasn't measured.", "To scale any error here, 0.1 eV is 2.5% of this crystal's gap in HSE06. The tests and other runs of ours that the methods' notes cite mostly used earlier builds of the programs."], "on r²SCAN": ["Aligned by the mean electrostatic potential, HSE06's valence-band top lies 0.73 eV below r²SCAN's, and its conduction-band bottom 0.41 eV above r²SCAN's, whose gap is 2.83 eV with the supercell's settings. Unless it is said below, a deep level stays put while those edges move, so its depth changes by that edge's shift.", "With r²SCAN, VASP also ran the states that are stable or nearly so in a larger supercell, of 130 atoms whose images lie 12.7 Å apart, but at a charge of 0, a carrier that was held in the first cell didn't stay localised there by our test, which can be too strict. So they all keep the first cell's energies, of which that state's is less sure than usual. In the larger cell the trapped electron kept 24% of its orbital on its leading atom, against 51% in the first. So it isn't settled that the electron traps itself, and its trapped structure may come from the first cell's small size.", "It isn't known whether the defect can turn negative.", "At a charge of +1, it has 4 O at 1.93 Å and 1 Ba at 2.33 Å. At a charge of 0 the defect has the localised electron. 51% of its orbital is on one Ti, with 24% in all on three more Ti nearby. The first Ti's 6 bonds to O, of 1.87 to 2.19 Å, change by between −0.03 and +0.12 Å.", "From its element at 0 K, whatever else that would form, it costs 0.41 eV less.", "The following capture's numbers are only for information, and aren't settled, since the energy of one of its two charges isn't. At a charge of 0 the defect can capture a hole from the valence-band top, which frees 3.73 eV. The atoms then move, by 1.2 amu^½ Å in mass-weighted distance, and give 0.50 eV to phonons, so the emission peaks at 3.23 eV. Of that relaxation, 0.26 eV is the correction for the cell's size, mostly for the ions' polarisation beyond it. The motion and its forces are only those within the cell. By the forces that set off that motion, the phonons' mean energy is 74 meV, and so the Huang–Rhys factor is 6.8. That makes the band 0.45 eV wide at half its height in the cold, and 0.48 eV at 300 K. The two states' parabolas cross 5.2 eV up, which is the classical barrier to capture without light. Any error in HSE06's gap passes into these energies.", "At a charge of 0 the electron was trapped only in the first supercell, so it may be shallow, and that charge's energy and levels aren't settled.", "These numbers aren't settled, and are only for information. A localised carrier's energy is from an orbital of the distorted cell without it, and moves with its band edge from r²SCAN to HSE06. Counted from the valence-band top, the runs put the level (+1/0) at 3.73 eV.", "O₂ is taken as no richer than at 1000 K and 1 bar, and all else is at 0 K. With the Fermi level less than 2.14 eV above the valence-band top its energy is below zero, so it would form until it had pushed the Fermi level back.", "In such a compound of Ti, HSE06's gap may be too wide as well as too narrow, and the levels' depths err with it. The edges' error also passes into the formation energies of charged states, and of those with a shallow or localised carrier.", "The chemical potentials rest on energies at 0 K in r²SCAN, by our DFT code, of the elements, the host and any competing phases, each relaxed within its symmetry and searched for lower magnetic states in small cells. Those phases were picked from lists of known and predicted crystals by earlier calculations and learned potentials' estimates, so one may have been missed. Unmeasured cells that seem to be only the host with a little of the guest weren't counted."], "on HSE06": ["Our DFT code then relaxed the perfect cell and two of the defect's structures in HSE06, on the same lattice. The perfect cell's atoms moved by up to 0.04 Å, which gained 0.26 eV, and the defect's structures were given the same moves beforehand. The valence-band top and the gap of 4.16 eV are HSE06's by our DFT code for the crystal's own cell, whose atoms were relaxed likewise, but on a k-mesh and with its symmetry kept. That widened the gap by 0.20 eV.", "At each structure's end our DFT code searched for a lower electronic state, with the net spin free. The atoms were held in that search, so it can miss a state that is lower only once they have moved. For the states that count it found none more than 0.03 eV lower.", "With r²SCAN, VASP also ran the states that are stable or nearly so in a larger supercell, of 130 atoms whose images lie 12.7 Å apart, but at a charge of 0, a carrier that was held in the first cell didn't stay localised there by our test, which can be too strict. So they all keep the first cell's energies, of which that state's is less sure than usual.", "No negative state was found to be stable in the gap (but no starting structure put a second electron into the first one's distortion).", "Counting from the valence-band top, the study from r²SCAN's energies, in HSE06's gap of 3.96 eV on r²SCAN's structure, has (+1/0) at 3.73 eV. That study's energy at a charge of 0 isn't plain r²SCAN's, whose self-interaction tends to spread a carrier. The trapped electron's energy is taken from its orbital, as calculated in the same structure without that carrier. Not all of that study's levels are settled.", "At a charge of +1, it has 4 O at 1.92 Å. At a charge of 0, with one unpaired electron and 75% of the atoms' spin on one Ti, it has 4 O at 1.93 Å.", "The defect's own relaxation in HSE06 gained 0.04 eV at +1 and 0.13 eV at 0.", "Of that relaxation, 0.30 eV is the correction for the cell's size, mostly for the ions' polarisation beyond it. The motion and its forces are only those within the cell. By the forces that set off that motion, the phonons' mean energy is 79 meV, and so the Huang–Rhys factor is 12. That makes the band 0.64 eV wide at half its height in the cold, and 0.67 eV at 300 K. The two states' parabolas cross 2.0 eV up, which is the classical barrier to capture without light. Any error in HSE06's gap passes into these energies. Stiff modes rule the phonons' mean energy, so the Huang–Rhys factor is a lower bound. This hybrid's light, as it's calculated here, wasn't checked against measurement. In r²SCAN a carrier at a charge of 0 didn't stay localised in the larger supercell. The hybrid wasn't run there, so the first cell's small size may be what holds its own, and this capture's numbers are less sure.", "In such a compound of Ti, HSE06's gap may be too wide as well as too narrow, and the levels' depths err with it."], "on DD-RSH-CAM": ["Our DFT code then relaxed the perfect cell and two of the defect's structures in DD-RSH-CAM, on the same lattice. The perfect cell's atoms moved by up to 0.05 Å, which gained 0.36 eV, and the defect's structures were given the same moves beforehand. The valence-band top and the gap of 5.19 eV are DD-RSH-CAM's by our DFT code for the crystal's own cell, whose atoms were relaxed likewise, but on a k-mesh and with its symmetry kept. That widened the gap by 0.26 eV. DD-RSH-CAM's share of exact exchange falls from 100% at short range to 19% at long range, which is the inverse of the crystal's electronic permittivity, and is half way between at 0.3 Å. Where a band edge is made of d levels whose shell isn't full, DD-RSH-CAM's gap can be far too wide: by 1 to 3 eV in the monoxides from MnO to NiO (Liu et al., 2020, J. Phys.: Condens. Matter 32, 015502). In our tests it is 0.7 eV too wide in TiO₂, whose shell is empty, and in LiCoO₂, whose cobalt has no moment, it is 6.5 eV where HSE06 gives 4.2.", "At each structure's end our DFT code searched for a lower electronic state, with the net spin free. The atoms were held in that search, so it can miss a state that is lower only once they have moved. For the states that count it found none more than 0.03 eV lower.", "With r²SCAN, VASP also ran the states that are stable or nearly so in a larger supercell, of 130 atoms whose images lie 12.7 Å apart, but at a charge of 0, a carrier that was held in the first cell didn't stay localised there by our test, which can be too strict. So they all keep the first cell's energies, of which that state's is less sure than usual.", "No negative state was found to be stable in the gap (but no starting structure put a second electron into the first one's distortion).", "Counting from the valence-band top, the study from r²SCAN's energies, in HSE06's gap of 4.0 eV, has (+1/0) at 3.73 eV. That puts (+1/0) 0.23 eV below HSE06's conduction-band bottom. That study's energy at a charge of 0 isn't plain r²SCAN's, whose self-interaction tends to spread a carrier. The trapped electron's energy is taken from its orbital, as calculated in the same structure without that carrier. Not all of that study's levels are settled.", "At a charge of +1, it has 4 O at 1.91 Å. At a charge of 0, with one unpaired electron and 82% of the atoms' spin on one Ti, it has 4 O at 1.92 Å.", "The defect's own relaxation in DD-RSH-CAM gained 0.06 eV at +1 and 0.28 eV at 0.", "Of that relaxation, 0.33 eV is the correction for the cell's size, mostly for the ions' polarisation beyond it. The motion and its forces are only those within the cell. By the forces that set off that motion, the phonons' mean energy is 80 meV, and so the Huang–Rhys factor is 15. That makes the band 0.74 eV wide at half its height in the cold, and 0.77 eV at 300 K. The two states' parabolas cross 1.6 eV up, which is the classical barrier to capture without light. Any error in DD-RSH-CAM's gap passes into these energies. Stiff modes rule the phonons' mean energy, so the Huang–Rhys factor is a lower bound. This hybrid's light, as it's calculated here, wasn't checked against measurement. In r²SCAN a carrier at a charge of 0 didn't stay localised in the larger supercell. The hybrid wasn't run there, so the first cell's small size may be what holds its own, and this capture's numbers are less sure."]}, "run_times": ["HSE06 single point, with a search for lower states, in our DFT code, 2 runs (60 to 61 atoms): 228 to 279 s each on 8 vCPUs (AMD EPYC, Intel Xeon).", "HSE06 relaxation, with a search for lower states, in our DFT code, 3 runs (60 to 61 atoms): 265 to 1,075 s each on 8 vCPUs (AMD EPYC, Intel Xeon).", "HSE06 band edges of the host in our DFT code (5 atoms): 7 s on 16 vCPUs (AMD EPYC).", "HSE06 relaxation of the host's own cell in our DFT code (5 atoms): 13 s on 8 vCPUs (AMD EPYC).", "HSE06 band edges of the host in our DFT code (5 atoms): 16 s on 8 vCPUs (Intel Xeon).", "DD-RSH-CAM single point, with a search for lower states, in our DFT code, 2 runs (60 to 61 atoms): 426 to 458 s each on 8 vCPUs (AMD EPYC, Intel Xeon).", "DD-RSH-CAM relaxation, with a search for lower states, in our DFT code, 3 runs (60 to 61 atoms): 409 to 4,934 s each on 8 vCPUs (AMD EPYC, Intel Xeon).", "DD-RSH-CAM band edges of the host in our DFT code (5 atoms): 13 s on 16 vCPUs (AMD EPYC).", "DD-RSH-CAM relaxation of the host's own cell in our DFT code (5 atoms): 23 s on 8 vCPUs (AMD EPYC).", "DD-RSH-CAM band edges of the host in our DFT code (5 atoms): 83 s on 8 vCPUs (Intel Xeon).", "HSE06 single point of a reference in our DFT code (1 atoms): 10 s on 8 vCPUs (AMD EPYC).", "r²SCAN single point, with a search for lower states, in our DFT code, 3 runs (60 to 61 atoms): 33 to 81 s each on 8 vCPUs (AMD EPYC, Intel Xeon).", "r²SCAN single point of a reference in our DFT code (1 atoms): 3 s on 8 vCPUs (AMD EPYC)."]}